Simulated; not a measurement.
{"formula": "Bi2Ru2O7", "space_group": "Fd-3m", "property": "core-level shift in X-ray photoemission", "of": {"line": "Ru 3d", "reference": "ruthenium, in space group 194"}, "method": {"name": "r²SCAN without spin–orbit coupling, with a core electron lifted to the Fermi level on one atom in a supercell of 88 atoms, and the valence electrons relaxed (ΔSCF). Our own script subtracts the reference crystal's result", "program": "VASP 6.6.1", "known_error": "Our only tests on magnets were ten lines of Fe, Co, Ni, NiO, Co₃Sn₂S₂, CuBi₂O₄ and VN (to which r²SCAN gives moments), of which divalent Cu's lay 1.5 eV below the measured one, and the others from 0.7 below to 0.4 above, while in ionic oxides without moments most lines were about 1 eV too high."}, "notes": ["A positive shift is a higher binding energy than the reference's. The initial-state part is from the level's depth in the ground state, and the screening part is positive where the hole is screened less well than in the reference. Satellites, vibrations and surfaces are left out.", "The level's depth is from the crystal's own cell, and the screening part from two runs of the supercell with the same settings, with the hole and without. There the hole's atom is a species of its own, and the others may have softer PAW files.", "The reference was calculated at its measured structure.", "The remaining notes are on the crystal's structure and ground state.", "Without a U, r²SCAN can turn an insulating oxide or halide with moments into a metal.", "The magnetic orders were compared without spin–orbit coupling, which is strong on Ru, and can change which is lowest.", "r²SCAN can give a metal moments that are too large, or that the real one lacks, and can choose the wrong order."], "caution": "Some of these results are doubtful; see the notes after them.", "structure": {"origin_choice": 2, "cell": {"a": 10.333}, "sites": [["Bi", "16c", 0, 0, 0], ["Ru", "16d", 0.5, 0.5, 0.5], ["O", "8a", 0.125, 0.125, 0.125], ["O", "48f", 0.4221, 0.125, 0.125]], "relaxed_in": "r²SCAN", "starting_structure": "a calculated one from the Materials Project"}, "values": {"binding_energy_from_the_fermi_level_eV": 280.42, "binding_energy_shift_eV": 0.42, "initial_state_part_eV": 0.83, "screening_part_eV": -0.4, "counted_from": "the Fermi level", "reference_counted_from": "the Fermi level"}, "ground_state": {"method": "r²SCAN", "program": "our DFT code", "energy_above_hull_meV_per_atom": 8, "magnetic_order": "antiferromagnetic"}, "notes_on_the_results": {"notes": ["The spins were started in the crystal's antiferromagnetic order. The reference, ruthenium, is calculated with no moments allowed, so any shift includes what the moments themselves do. The calculated moment on Ru, if it is real, would split the line into a multiplet. That is left out, since the level is averaged over both spins, so a spectrum's tallest peak may lie elsewhere. The hole changes its atom's valence moment from 1.0 to 0.0 μB. A real line then has satellites, and this is the energy of its best screened part.", "A magnetic oxide or halide that has no gap here may be a false metal, whose orbitals can rearrange throughout the supercell once the hole lowers the symmetry, and so make the hole too cheap. A cell of 22 atoms gives the same cost within 0.1 eV, which shows no sign of such a rearrangement. It doesn't tell whether the real crystal has a gap.", "The remaining notes are on the crystal's structure and ground state.", "One compound that might be among its lowest competing phases, Bi₁₅Ru₁₆O₅₅ (from the Materials Project, space group Cm, with 172 atoms in its primitive cell), went uncalculated, so the energy above the hull may be too low.", "In its magnetic order, a distortion shifts atoms by up to 0.01 Å, which is averaged out in the structure that is given."]}, "run_times": {"this_property": ["VASP, r²SCAN ground state with its core levels, 2 runs: 35 s (2 atoms, 9,216 k-points) and 12 min (22 atoms, 7×7×7 k-mesh, spin-polarised) on 16 vCPUs (AMD EPYC).", "VASP, r²SCAN ΔSCF core-level binding energy from a ground state and a core-hole run, 3 runs: from 5.7 min (22 atoms, 75 k-points, spin-polarised) to 39 min (88 atoms, 3×3×3 k-mesh, spin-polarised) on 16 vCPUs, summing to 52 min.", "Together these used 17 vCPU-hours.", "Its runs, timed or not, include those on its reference."]}}